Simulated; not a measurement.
{"formula": "CsTb2Ag3Se5", "space_group": "Cmcm", "property": "band gap under pressure", "method": {"name": "r²SCAN+rVV10, from cells of slightly less and more volume with the shape and atoms relaxed, at 0 K", "program": "our DFT code", "known_error": "In our tests of r²SCAN on nine mostly stiff crystals without moments, the gap's dE/d ln V was on average 1.0 eV from the measured one and its dE/dP 7 meV per GPa, though a soft crystal's error per GPa can be many times that; none of those tests used our PAW files with 4f in the core."}, "notes": ["With 4f held in the core, the band edges are those of the other electrons, and the real crystal may have a 4f level between them.", "The remaining notes are on the crystal's structure and ground state.", "Tb is calculated as trivalent, with its 4f electrons held in the core, so their moment and levels are left out. Its PAW file is pslibrary's, regenerated with an added f projector that was set by agreement with VASP.", "r²SCAN+rVV10 puts Cu's and Ag's filled d levels too high, so such a compound's gap is typically 0.6 to 1.1 eV too narrow, and can close."], "caution": "Some of these results are doubtful; see the notes after them.", "structure": {"cell": {"a": 4.266, "b": 15.398, "c": 17.423}, "sites": [["Cs", "4c", 0, 0.0605, 0.25], ["Ag", "4c", 0, 0.3434, 0.25], ["Ag", "8f", 0, 0.4178, 0.5405], ["Tb", "8f", 0, 0.1932, 0.5954], ["Se", "4c", 0, 0.7458, 0.25], ["Se", "8f", 0, 0.1807, 0.0698], ["Se", "8f", 0, 0.4316, 0.1168]], "relaxed_in": "r²SCAN+rVV10", "starting_structure": "a measured one from the Crystallography Open Database"}, "values": {"gap_slope_with_pressure_meV_per_GPa": 14.3, "gap_slope_with_log_volume_eV": -0.7, "least_direct_gap_slope_with_log_volume_eV": -0.7, "hydrostatic_bulk_modulus_GPa": 48.9}, "ground_state": {"method": "r²SCAN+rVV10", "program": "our DFT code", "energy_above_hull_meV_per_atom": 0, "band_gap_eV": 1.56, "magnetic_order_without_4f_moments": "none"}, "notes_on_the_results": {"notes": ["With 2% less and more volume (steps of 0.02 in ln V), and the shape and atoms relaxed, the pressure changes by +1.02 and −0.93 GPa, which is a bulk modulus of 48.9 GPa. Each 1% of volume changes a by 0.27%, b by 0.35% and c by 0.38%.", "The r²SCAN+rVV10 gap changes by +14 meV when squeezed and by −14 meV when stretched, so dE/d ln V is −0.70 eV and dE/dP is 14.3 meV per GPa.", "The gap stays direct, so the least direct gap has nearly the same slope.", "A slope of under 1 eV in the volume is within the method's error, so even its sign is unsure."]}, "run_times": {"this_property": ["Our DFT code, r²SCAN+rVV10 relaxation in a fixed cell, 6 runs (22 atoms, 80 k-points): from 50 s (3 steps) to 75 s (4 steps) on 16 vCPUs, summing to 5.8 min.", "Our DFT code, r²SCAN+rVV10 single point with band energies, 3 runs (22 atoms, 20 k-points, bands at 31 k-points): 15 to 25 s each on 16 vCPUs, summing to 58 s.", "Together these used 1.8 vCPU-hours."]}}